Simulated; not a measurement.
{"material": "amorphous SiO₂/largely crystalline HfO₂ with an oxide layer of 75% Al and 25% Nb", "family": "dipole layers between amorphous silica and largely crystalline hafnia", "design": {"dopant": "Nb", "codopant": "Al", "share": 75}, "added_cations_1e14_per_cm2": {"Al": 5.44, "Nb": 1.81}, "method": "Learned potentials made this structure. NEP89 quenched the two films, and PET-MAD relaxed them, and then, with every mass set to 25 u, melted the middle of the stack at 5000 K, held it at 3200 K for 4.5 ps, cooled it to 1400 K in 9 ps and then to 100 K, and relaxed it. r²SCAN at 500 eV (PAW, Γ point, dipole correction) then relaxed it for up to 12 steps, towards 0.12 eV/Å. Atoms tagged 0 stayed where the potentials put them, and those tagged 2 moved as one body. The undoped stacks' and crystalline oxides' values were calculated beforehand in the DFT code, with the same PAW files. A threshold shift is the vacuum step of a blank, which is the same stack with a layer of HfO₂, less this stack's.", "check_against_measurements": "This method missed its check: for six elements, differences between mean shifts were 0.32 V off, where 0.25 was allowed and predicting no change gives 0.44. That supports a large change's direction, and not its size. The other quantities are unchecked. Measured with Al alone, in other stacks: +40 mV for each 10¹⁴/cm² (Suarez-Segovia et al., IEEE Electron Device Letters), and +0.12 V for 0.56 nm of its oxide (Zheng et al., IEEE Transactions on Electron Devices, 2022). No measured shift was compared for Nb.", "limits": "There is no silicon channel, gate metal or fixed charge, and the layer was put at the interface by hand. The potentials have no explicit long-range electrostatics. PET-MAD's energies favour large dipoles more than r²SCAN's do, so it probably exaggerates differences between layers. The slab's free faces can set its gap. The melt's height is fixed by an assumed volume for each oxide, which the added thickness mostly repeats.", "note": "This is one small glass. Its step scatters from glass to glass by 0.6 to 1.2 V, depending on the layer, so only the mean of many is a prediction. A state's shares are as the DFT code divides it among the atoms, and another division would give other shares.", "zero_of_the_shifts": "The blank only adds HfO₂ to HfO₂, which should shift nothing, yet its vacuum step lies 0.26 ± 0.05 V from that of the stack with no layer, for an unknown cause. So the zero of these shifts is unsure by about that much, and those from the blank were mostly more negative than the measured ones.", "threshold_shift_of_all_cells_V": {"mean": 0.291, "standard_error": 0.074, "cells": 128, "mean_from_the_stack_with_no_layer": 0.556}, "r2SCAN": {"vacuum_step_hafnia_less_silica_eV": -3.099, "slab_gap_eV": 3.579, "highest_filled_state_shares": {"Si": 0.03, "O": 0.95, "Hf": 0.0, "Al": 0.01, "Nb": 0.0}, "lowest_empty_state_shares": {"Si": 0.01, "O": 0.34, "Hf": 0.05, "Al": 0.01, "Nb": 0.58}, "threshold_shift_V": 0.698, "largest_force_left_eV_per_angstrom": 0.055, "dopants": {"Al": {"effective_coordination_number": 4.37, "oxygen_bond_angstrom": 1.789, "share_of_its_oxygens_on_Si": 0.36, "share_of_its_oxygens_on_Hf": 0.6}, "Nb": {"effective_coordination_number": 4.14, "oxygen_bond_angstrom": 1.895, "share_of_its_oxygens_on_Si": 0.4, "share_of_its_oxygens_on_Hf": 0.3}}, "Si_O_Si_bridges": 41, "oxygens_on_one_Si": 14, "O_O_bonds": 0}, "structure_from_the_learned_potentials": {"cell_angstrom": [10.5, 10.5, 29.0], "elements": "Si O O O O O Si Si Si O O Si O O O O Si O Si O O Si Si O O O Si O O Si O O Si Si O Si O Si O O Si Si Si O O O O O Si O O O O O O O O O Si O O O Si O Si O Si O O O Si O Hf Hf Hf O O O O O O O O O O O O Hf Hf Hf O O Hf Hf Hf O Hf Hf O Hf Hf O O O O O Hf O O O Hf Hf O Hf O O O Hf O Hf O O O O O O O O Hf O O O O O O Hf Hf Hf O Hf O O O O O O O Al O O O O Al O Al O O Al Nb O O Al Al Nb O O", "tags": "1110001011101001010110000001010001111000110010010101001010110110100101012222112221122111111211222121212111221111211122122111122222122121222111221111111111111111111111", "positions_angstrom": [[9.294, 4.6, 11.469], [8.923, 5.044, 9.969], [4.297, 0.146, 9.906], [1.648, 9.165, 5.764], [3.771, 7.743, 5.386], [7.476, 1.032, 6.027], [2.201, 4.009, 13.289], [8.667, 5.42, 8.44], [3.48, 8.472, 13.427], [1.554, 2.659, 12.623], [7.041, 4.399, 17.976], [5.131, 8.196, 6.173], [7.795, 1.766, 12.968], [7.151, 5.95, 8.32], [3.136, 3.356, 7.329], [4.288, 7.617, 14.61], [9.757, 3.975, 6.417], [8.202, 5.128, 12.489], [4.71, 3.02, 7.301], [5.404, 2.507, 12.894], [1.811, 4.337, 9.528], [0.182, 9.459, 6.38], [2.316, 7.725, 6.082], [6.136, 0.165, 8.049], [9.752, 8.157, 6.042], [8.655, 4.036, 7.606], [6.038, 0.501, 6.489], [2.154, 9.385, 10.799], [9.465, 2.635, 5.612], [1.635, 5.265, 10.848], [4.958, 1.707, 6.363], [1.26, 6.576, 5.663], [10.224, 6.617, 6.227], [3.764, 9.312, 10.654], [2.714, 4.884, 12.011], [5.055, 3.675, 13.925], [3.478, 5.55, 16.382], [5.891, 5.716, 7.331], [1.317, 1.88, 8.63], [0.708, 3.971, 7.134], [5.51, 1.12, 9.333], [1.424, 8.059, 11.443], [0.189, 0.71, 8.789], [9.818, 6.382, 7.799], [6.027, 10.438, 13.084], [0.458, 9.828, 7.955], [9.933, 0.17, 5.664], [5.393, 5.215, 13.401], [9.016, 1.282, 6.38], [3.475, 3.552, 14.15], [6.062, 6.858, 6.157], [10.296, 0.427, 10.283], [9.345, 1.273, 8.001], [4.539, 5.926, 8.222], [4.034, 7.861, 9.985], [2.402, 7.455, 7.692], [6.784, 7.702, 13.214], [9.585, 5.311, 5.489], [0.016, 2.221, 12.742], [1.712, 6.816, 10.416], [4.741, 8.423, 7.743], [4.309, 9.007, 12.158], [7.178, 9.244, 13.128], [5.104, 2.772, 8.845], [6.402, 1.347, 12.329], [5.697, 9.625, 5.666], [1.774, 3.389, 8.2], [0.266, 5.219, 11.709], [5.662, 4.224, 6.731], [2.187, 7.703, 12.871], [3.788, 7.325, 8.499], [6.385, 1.345, 10.688], [4.386, 4.528, 23.174], [7.886, 9.781, 23.193], [6.135, 1.864, 22.078], [7.886, 0.749, 21.8], [2.762, 7.31, 19.973], [7.816, 2.534, 15.748], [6.137, 8.486, 23.562], [4.387, 3.275, 21.59], [7.889, 8.53, 21.607], [10.188, 0.645, 12.933], [5.742, 6.822, 16.943], [6.133, 5.676, 23.607], [6.132, 0.43, 23.614], [0.372, 2.494, 17.563], [7.825, 9.694, 17.678], [2.685, 6.111, 18.171], [4.379, 8.564, 19.546], [9.796, 6.367, 17.831], [6.055, 7.266, 19.907], [4.386, 0.748, 21.792], [9.681, 0.747, 18.134], [0.742, 3.537, 19.333], [4.385, 9.782, 23.189], [0.885, 0.749, 21.793], [0.885, 4.53, 23.18], [7.997, 3.335, 19.467], [4.388, 8.528, 21.606], [6.163, 0.779, 18.13], [7.884, 4.528, 23.178], [10.135, 2.633, 14.345], [2.636, 0.432, 23.61], [7.888, 6.837, 18.379], [2.813, 0.248, 16.882], [2.473, 4.582, 19.528], [2.637, 7.118, 22.087], [9.632, 3.236, 23.553], [9.56, 4.664, 19.335], [9.703, 2.13, 19.926], [4.231, 3.377, 19.51], [0.919, 8.846, 19.547], [9.639, 8.488, 23.563], [7.918, 8.536, 19.446], [7.885, 1.784, 18.206], [9.748, 7.414, 19.907], [7.886, 6.004, 21.794], [9.635, 1.867, 22.082], [4.711, 5.208, 18.819], [9.637, 7.119, 22.088], [2.637, 5.677, 23.608], [4.33, 1.745, 18.246], [6.013, 9.871, 19.491], [9.519, 9.827, 19.604], [2.983, 9.929, 19.707], [2.637, 3.237, 23.545], [0.881, 3.276, 21.596], [9.637, 0.432, 23.614], [2.636, 1.865, 22.076], [7.885, 3.276, 21.593], [5.566, 3.875, 15.497], [9.635, 5.677, 23.608], [0.887, 6.001, 21.794], [9.189, 4.818, 16.42], [0.886, 8.527, 21.606], [8.662, 1.223, 14.631], [0.886, 9.783, 23.189], [6.136, 7.119, 22.086], [6.134, 3.234, 23.547], [0.279, 3.834, 15.937], [6.114, 2.422, 19.934], [5.457, 10.316, 16.471], [4.387, 6.001, 21.789], [2.636, 8.489, 23.56], [7.946, 9.649, 14.591], [9.479, 7.704, 16.442], [8.076, 9.614, 11.872], [7.063, 6.002, 13.4], [3.701, 8.162, 17.603], [9.617, 3.006, 11.647], [1.025, 0.117, 18.54], [3.109, 9.721, 14.415], [7.416, 4.212, 16.13], [1.015, 4.999, 17.544], [6.29, 6.022, 18.447], [2.462, 2.13, 19.852], [1.083, 7.471, 18.082], [9.731, 9.994, 11.608], [3.836, 9.492, 16.162], [1.259, 4.666, 14.435], [7.126, 5.718, 15.152], [2.692, 0.809, 18.617], [8.66, 9.16, 16.154], [5.034, 6.011, 15.486], [9.652, 0.176, 16.188], [10.42, 8.409, 11.713]]}, "structure_after_r2SCAN": {"cell_angstrom": [10.5, 10.5, 29.0], "elements": "Si O O O O O Si Si Si O O Si O O O O Si O Si O O Si Si O O O Si O O Si O O Si Si O Si O Si O O Si Si Si O O O O O Si O O O O O O O O O Si O O O Si O Si O Si O O O Si O Hf Hf Hf O O O O O O O O O O O O Hf Hf Hf O O Hf Hf Hf O Hf Hf O Hf Hf O O O O O Hf O O O Hf Hf O Hf O O O Hf O Hf O O O O O O O O Hf O O O O O O Hf Hf Hf O Hf O O O O O O O Al O O O O Al O Al O O Al Nb O O Al Al Nb O O", "tags": "1110001011101001010110000001010001111000110010010101001010110110100101012222112221122111111211222121212111221111211122122111122222122121222111221111111111111111111111", "positions_angstrom": [[9.355, 4.641, 11.454], [8.942, 5.076, 9.972], [4.296, 0.186, 9.87], [1.648, 9.165, 5.764], [3.771, 7.743, 5.386], [7.476, 1.032, 6.027], [2.298, 4.094, 13.22], [8.667, 5.42, 8.44], [3.488, 8.573, 13.352], [1.661, 2.726, 12.572], [7.093, 4.57, 17.852], [5.131, 8.196, 6.173], [7.843, 1.839, 12.901], [7.151, 5.95, 8.32], [3.136, 3.356, 7.329], [4.318, 7.766, 14.545], [9.757, 3.975, 6.417], [8.283, 5.167, 12.506], [4.71, 3.02, 7.301], [5.492, 2.654, 12.799], [1.821, 4.352, 9.517], [0.182, 9.459, 6.38], [2.316, 7.725, 6.082], [6.136, 0.165, 8.049], [9.752, 8.157, 6.042], [8.655, 4.036, 7.606], [6.038, 0.501, 6.489], [2.16, 9.423, 10.759], [9.465, 2.635, 5.612], [1.673, 5.314, 10.804], [4.958, 1.707, 6.363], [1.26, 6.576, 5.663], [10.224, 6.617, 6.227], [3.77, 9.348, 10.601], [2.792, 4.966, 11.94], [5.141, 3.806, 13.845], [3.578, 5.658, 16.296], [5.891, 5.716, 7.331], [1.317, 1.88, 8.63], [0.708, 3.971, 7.134], [5.519, 1.14, 9.304], [1.429, 8.102, 11.403], [0.189, 0.71, 8.789], [9.818, 6.382, 7.799], [6.041, 10.551, 13.039], [0.458, 9.828, 7.955], [9.933, 0.17, 5.664], [5.454, 5.352, 13.322], [9.016, 1.282, 6.38], [3.569, 3.65, 14.09], [6.062, 6.858, 6.157], [10.331, 0.464, 10.293], [9.345, 1.273, 8.001], [4.539, 5.926, 8.222], [4.035, 7.872, 9.984], [2.402, 7.455, 7.692], [6.814, 7.818, 13.153], [9.585, 5.311, 5.489], [0.126, 2.282, 12.673], [1.692, 6.863, 10.368], [4.741, 8.423, 7.743], [4.342, 9.092, 12.104], [7.196, 9.365, 13.067], [5.104, 2.772, 8.845], [6.441, 1.44, 12.263], [5.697, 9.625, 5.666], [1.774, 3.389, 8.2], [0.326, 5.256, 11.704], [5.662, 4.224, 6.731], [2.218, 7.756, 12.821], [3.788, 7.325, 8.499], [6.418, 1.376, 10.638], [4.422, 4.734, 23.046], [7.922, 9.986, 23.064], [6.171, 2.069, 21.949], [7.922, 0.954, 21.672], [2.793, 7.504, 19.85], [7.961, 2.703, 15.668], [6.173, 8.692, 23.433], [4.423, 3.481, 21.461], [7.925, 8.736, 21.479], [10.263, 0.716, 12.911], [5.802, 7.025, 16.843], [6.169, 5.881, 23.478], [6.168, 0.635, 23.485], [0.425, 2.65, 17.452], [7.825, 9.839, 17.547], [2.734, 6.277, 18.04], [4.418, 8.751, 19.406], [9.847, 6.526, 17.712], [6.09, 7.454, 19.787], [4.422, 0.953, 21.664], [9.737, 0.92, 18.014], [0.79, 3.723, 19.205], [4.421, 9.988, 23.061], [0.921, 0.955, 21.665], [0.921, 4.735, 23.051], [8.036, 3.505, 19.337], [4.424, 8.733, 21.477], [6.193, 0.95, 17.988], [7.92, 4.734, 23.049], [10.231, 2.741, 14.259], [2.671, 0.638, 23.482], [7.943, 6.994, 18.301], [2.837, 0.436, 16.764], [2.524, 4.768, 19.42], [2.673, 7.324, 21.958], [9.668, 3.442, 23.424], [9.605, 4.829, 19.21], [9.748, 2.316, 19.81], [4.272, 3.558, 19.382], [0.97, 9.005, 19.416], [9.674, 8.694, 23.434], [7.952, 8.72, 19.308], [7.926, 1.933, 18.11], [9.804, 7.603, 19.789], [7.922, 6.209, 21.666], [9.671, 2.072, 21.953], [4.778, 5.386, 18.728], [9.673, 7.325, 21.959], [2.673, 5.882, 23.479], [4.369, 1.915, 18.133], [6.04, 10.061, 19.368], [9.551, 9.999, 19.467], [3.044, 10.121, 19.589], [2.673, 3.442, 23.417], [0.917, 3.482, 21.467], [9.673, 0.637, 23.486], [2.672, 2.071, 21.947], [7.921, 3.482, 21.464], [5.67, 4.005, 15.406], [9.671, 5.882, 23.479], [0.923, 6.207, 21.665], [9.247, 4.993, 16.311], [0.922, 8.732, 21.477], [8.745, 1.349, 14.542], [0.922, 9.989, 23.06], [6.172, 7.324, 21.957], [6.17, 3.44, 23.418], [0.312, 3.975, 15.821], [6.151, 2.615, 19.819], [5.472, 10.501, 16.345], [4.423, 6.207, 21.66], [2.672, 8.694, 23.431], [7.976, 9.783, 14.511], [9.514, 7.859, 16.345], [8.102, 9.719, 11.819], [7.125, 6.124, 13.305], [3.723, 8.345, 17.483], [9.698, 3.048, 11.595], [1.074, 0.28, 18.438], [3.089, 9.845, 14.303], [7.487, 4.369, 16.015], [1.079, 5.149, 17.427], [6.341, 6.202, 18.326], [2.498, 2.315, 19.725], [1.133, 7.626, 17.954], [9.769, 10.045, 11.607], [3.846, 9.674, 16.035], [1.362, 4.771, 14.362], [7.178, 5.881, 15.069], [2.731, 0.988, 18.494], [8.693, 9.304, 16.052], [5.108, 6.181, 15.393], [9.709, 0.295, 16.1], [10.434, 8.455, 11.725]]}, "run_times": ["melt and quench of 2 cells with the learned potential PET-MAD, 64 runs (166 atoms): 2,433 to 7,485 s each on 4 vCPUs (AMD EPYC, Intel Xeon).", "r²SCAN relaxation, 128 runs (166 atoms): 93 to 1,123 s each on 16 vCPUs (AMD EPYC, Intel Xeon).", "HSE06 single point, 4 runs (166 atoms): 483 to 681 s each on 16 vCPUs (AMD EPYC)."]}